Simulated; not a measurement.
{"material": "amorphous As₄₄Ge₂₂Se₃₄", "family": "infrared chalcogenide glasses", "design": {"base": "As", "second": "Ge", "second_percent": 22, "third": "Se", "third_percent": 34, "fourth": null, "fourth_percent": 0}, "nominal_atomic_percent": {"As": 44.0, "Ge": 22.0, "Se": 34.0}, "method": "One cell of this glass, which learned potentials quenched from the melt and DFT then relaxed. One cell's values scatter about the glass's. The melts were cooled under a load, which was chosen to bring six trial glasses near their measured densities. So fast a quench leaves more disorder than a real glass has, and the composition may really crystallise or unmix. VASP then calculated the cells in r²SCAN+rVV10 at one k-point, without spin. A cell counts as relaxed if no force is over 0.15 eV/Å. A learned potential proposes how the ions follow a strain or a field, and directions in which it slides are pinned. That can leave one cell's modulus a fifth too high. The moduli are Voigt's averages, an upper bound. Neighbours are counted within 0.4 Å of the sum of their covalent radii but not across four-membered rings, and their means are over the atoms. The mean bond length averages each kind of bond's median. The formation energy is from the elements' crystals and molecules, whose runs had their own cutoff and k-meshes, with no correction. The electrons' responses are plain r²SCAN's. The spectrum is of independent electrons on a finer mesh, with the empty bands raised by HSE06's shift. Tauc's line is fitted where α is 100,000 to 400,000 per cm. The index is at 1550 nm, from that spectrum alone. The index leaves out the defects' absorption, below the Tauc gap or under 0.25 eV in r²SCAN. A nearly gapless cell's index can be a fifth from the others'.", "check_against_measurements": {"summary": "Against measurements on chalcogenide films and glasses, this method's mean error, and its root-mean-square error in a change, were: density 3% low and 4% (32 cases, and 1 with no value); Young's modulus 14% low and 20% (32 cases); index 7% high and 11% (18 cases); dielectric constant κ 4% high and 24% (8 cases, and 2 with no value); Tauc gap 22% low and 29% (27 cases). Over amorphous materials of all sorts, they were 1% high and 2% for 50 bond lengths, and 1% high and 13% for 53 coordination numbers. Between like materials the Tauc gap did no better than predicting no change. There were too few cases to judge dielectric constant κ. No formation energy or thermal conductivity was compared.", "properties": {"density": {"bar": "met", "least_change_taken_as_resolved": "10%"}, "Young's modulus": {"bar": "missed, with an error in a change of 20%, against a bar of 13% and 44% for predicting no change", "least_change_taken_as_resolved": "22%"}, "refractive index": {"bar": "missed, with an error in a change of 11%, against a bar of 3.5% and 22% for predicting no change", "least_change_taken_as_resolved": "13%"}, "mean bond length": {"bar": "missed, with an error in a change of 2.7% among films, against a bar of 2% and 22% for predicting no change", "least_change_taken_as_resolved": "4%"}, "mean coordination number": {"bar": "missed, with an error in a change of 13% (15% among films), against a bar of 10% and 69% for predicting no change", "least_change_taken_as_resolved": "17%"}}, "failed": {"Tauc gap, between like materials": "an error in a change of 29%, against a bar of 9% and 24% for predicting no change"}}, "atoms_in_the_cell": {"As": 44, "Ge": 22, "Se": 34}, "density_g_per_cm3": 4.429, "youngs_modulus_gpa": 20.138, "mean_coordination": 2.86, "mean_bond_length_angstrom": 2.445, "formation_energy_ev_per_atom": -0.019, "bulk_modulus_gpa": 15.846, "shear_modulus_gpa": 7.816, "failures": [], "structure_from_the_learned_potential": {"cubic_cell_side_angstrom": 14.08, "positions_angstrom": {"As": [[5.257, 5.563, 4.579], [2.024, 7.458, 5.482], [5.828, 3.832, 8.21], [5.418, 11.627, 0.462], [11.129, 2.107, 6.369], [12.136, 3.821, 4.879], [5.176, 5.819, 9.555], [11.369, 9.908, 12.136], [9.63, 9.78, 10.347], [0.489, 10.755, 1.285], [8.166, 9.266, 6.787], [8.182, 7.549, 4.922], [7.565, 11.073, 3.391], [7.168, 9.876, 1.275], [11.662, 6.312, 9.416], [1.528, 7.475, 13.743], [6.635, 4.004, 3.198], [1.478, 5.143, 4.804], [7.174, 5.703, 6.124], [2.012, 4.383, 7.085], [10.011, 12.609, 5.812], [0.942, 1.374, 7.987], [13.619, 8.907, 13.981], [7.41, 6.878, 9.889], [8.297, 3.759, 5.089], [5.397, 9.71, 9.33], [7.96, 10.223, 12.09], [9.416, 10.401, 5.017], [2.194, 6.758, 7.852], [14.042, 5.644, 13.227], [3.794, 11.809, 2.285], [4.538, 1.106, 1.396], [6.086, 10.767, 7.088], [6.289, 11.515, 10.834], [2.721, 9.706, 1.52], [12.092, 12.497, 4.455], [7.953, 4.478, 13.376], [9.938, 12.142, 9.864], [6.51, 13.947, 0.624], [0.552, 4.561, 1.328], [1.933, 6.545, 1.917], [13.767, 6.747, 5.303], [10.123, 4.914, 3.876], [7.698, 12.421, 9.008]], "Ge": [[14.047, 7.61, 3.023], [10.55, 2.233, 11.098], [0.394, 2.158, 11.576], [8.705, 5.204, 11.122], [2.29, 3.386, 0.02], [13.459, 9.567, 9.182], [12.688, 2.293, 8.235], [5.191, 10.404, 3.716], [4.267, 4.051, 6.236], [5.13, 0.709, 9.504], [11.082, 12.968, 2.251], [12.638, 0.706, 5.04], [3.838, 9.875, 13.366], [6.976, 7.956, 12.08], [3.067, 10.568, 9.712], [10.889, 1.808, 0.287], [7.508, 13.465, 2.819], [10.243, 12.031, 13.206], [2.836, 12.952, 9.527], [11.549, 12.069, 7.817], [5.392, 1.891, 3.55], [4.726, 3.608, 0.798]], "Se": [[13.626, 7.444, 10.251], [5.612, 8.435, 2.399], [11.624, 0.694, 9.683], [11.855, 9.584, 7.485], [4.184, 13.602, 7.677], [2.085, 10.516, 11.906], [0.559, 13.519, 9.379], [1.23, 1.289, 13.741], [9.398, 3.608, 9.518], [7.475, 0.723, 9.37], [1.458, 9.965, 8.058], [12.723, 2.21, 3.168], [3.549, 2.168, 4.971], [0.79, 0.462, 5.799], [12.246, 3.126, 12.51], [7.955, 6.849, 13.968], [0.138, 9.941, 3.506], [10.237, 10.942, 1.429], [6.43, 0.116, 4.751], [12.169, 13.631, 0.201], [4.191, 9.959, 5.779], [1.684, 4.443, 11.941], [4.151, 2.808, 9.582], [10.718, 6.369, 11.627], [12.301, 7.583, 1.398], [9.111, 1.281, 12.656], [13.275, 4.432, 9.122], [4.563, 7.213, 7.687], [9.496, 0.663, 2.66], [12.974, 11.181, 10.889], [3.921, 13.995, 11.38], [10.423, 6.787, 5.384], [4.612, 7.819, 12.418], [5.773, 3.84, 12.65]]}}, "structure_relaxed_by_dft": {"cubic_cell_side_angstrom": 14.165, "positions_angstrom": {"As": [[5.31, 5.531, 4.508], [1.954, 7.6, 5.614], [5.904, 3.88, 8.243], [5.353, 11.65, 0.438], [11.175, 2.163, 6.531], [12.171, 3.943, 5.089], [5.18, 5.846, 9.592], [11.447, 9.963, 12.158], [9.714, 9.805, 10.347], [0.462, 10.793, 1.263], [8.2, 9.398, 6.917], [8.195, 7.727, 5.016], [7.74, 10.959, 3.243], [7.033, 9.826, 1.153], [11.742, 6.333, 9.498], [1.509, 7.532, 13.844], [6.782, 3.92, 3.306], [1.553, 5.278, 4.779], [7.121, 5.833, 6.169], [2.013, 4.388, 7.036], [10.036, 12.8, 5.882], [0.976, 1.435, 8.064], [13.637, 8.907, 14.059], [7.417, 6.913, 9.913], [8.327, 3.85, 5.281], [5.465, 9.809, 9.336], [8.07, 10.255, 12.113], [9.651, 10.524, 5.326], [2.19, 6.726, 7.94], [0.006, 5.664, 13.246], [3.757, 11.818, 2.285], [4.612, 1.073, 1.421], [6.11, 10.948, 7.12], [6.345, 11.561, 10.92], [2.692, 9.734, 1.483], [12.124, 12.651, 4.504], [7.995, 4.507, 13.392], [9.965, 12.21, 9.975], [6.486, 13.974, 0.531], [0.577, 4.578, 1.261], [1.916, 6.571, 1.923], [13.831, 6.754, 5.333], [10.15, 5.024, 4.063], [7.714, 12.503, 9.08]], "Ge": [[14.118, 7.633, 3.032], [10.646, 2.274, 11.184], [0.425, 2.21, 11.612], [8.732, 5.228, 11.134], [2.376, 3.41, 14.118], [13.572, 9.658, 9.264], [12.792, 2.334, 8.36], [5.306, 10.483, 3.714], [4.326, 4.102, 6.267], [5.188, 0.717, 9.53], [11.119, 13.022, 2.26], [12.661, 0.804, 5.116], [3.78, 9.985, 13.423], [7.018, 8.027, 12.094], [3.115, 10.628, 9.729], [10.988, 1.777, 0.292], [7.528, 13.35, 2.704], [10.259, 12.046, 13.346], [2.879, 13.011, 9.548], [11.524, 12.108, 7.911], [5.489, 1.812, 3.607], [4.794, 3.591, 0.801]], "Se": [[13.685, 7.527, 10.339], [5.575, 8.435, 2.439], [11.773, 0.709, 9.825], [11.942, 9.643, 7.561], [4.276, 13.631, 7.703], [2.088, 10.639, 11.926], [0.599, 13.604, 9.431], [1.312, 1.314, 13.75], [9.477, 3.608, 9.57], [7.54, 0.719, 9.486], [1.478, 10.001, 8.1], [12.728, 2.379, 3.318], [3.669, 2.138, 5.076], [0.724, 0.491, 5.898], [12.34, 3.145, 12.622], [7.948, 6.88, 13.987], [0.164, 9.987, 3.492], [10.325, 10.937, 1.504], [6.479, 14.078, 4.676], [12.253, 13.672, 0.22], [4.3, 9.994, 5.797], [1.756, 4.491, 11.946], [4.189, 2.819, 9.556], [10.739, 6.424, 11.689], [12.35, 7.6, 1.422], [9.198, 1.311, 12.735], [13.408, 4.491, 9.24], [4.556, 7.194, 7.668], [9.448, 0.585, 2.577], [13.04, 11.306, 10.933], [3.985, 14.056, 11.403], [10.4, 6.906, 5.571], [4.628, 8.044, 12.324], [5.798, 3.837, 12.73]]}}, "run_times": ["melt and quench on a learned NEP in LAMMPS, and an anneal on PET-MAD-S 1.6, 6 runs (100 atoms): 823 to 996 s each on 4 vCPUs (AMD EPYC, Intel Xeon).", "r²SCAN+rVV10 relaxation in VASP, 6 runs (100 atoms): 412 to 1,402 s each on 16 vCPUs (AMD EPYC, Intel Xeon).", "r²SCAN response to a field in VASP, 4 runs (100 atoms): 1,516 to 4,083 s each on 16 vCPUs (AMD EPYC, Intel Xeon).", "r²SCAN+rVV10 force constants in VASP, 3 runs (100 atoms): 419 to 675 s each on 16 vCPUs (AMD EPYC, Intel Xeon).", "r²SCAN+rVV10 elastic constants in VASP, 6 runs (100 atoms): 637 to 1,459 s each on 16 vCPUs (AMD EPYC).", "HSE06 levels in VASP, 4 runs (100 atoms): 131 to 210 s each on 16 vCPUs (AMD EPYC, Intel Xeon).", "r²SCAN optical spectrum in VASP, 4 runs (100 atoms): 516 to 710 s each on 16 vCPUs (AMD EPYC)."]}